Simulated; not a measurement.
{"series": "Kinks every 2 periods in the step along [1-11] between the (110) terraces of B2 crystals", "what_changes": "the crystal", "about": "These values are gathered from the members' own records, and the series may have further members that aren't given here. A pair of members is compared in the methods that have both. The methods disagree on it if two put it in opposite orders, each by more than any stated margin, and it's otherwise too close to tell if one is within that margin. Signs are counted likewise. A percentage is null where the mean size is within the margin. Agreement between methods doesn't show that they're right.", "quantities": [{"quantity": "the kink's energy, in meV", "methods_and_checks": ["Single points in VASP on PBEsol's structures, each stretched to the method's own bulk lattice, at 0 K and with no reconstruction. The slabs are about 12.5 Å thick, with 0.3 eV of smearing. The method missed our check against ten measured kink energies: r²SCAN+rVV10 was within about 35% on Cu, Ag and Ni, up to 53% high on Pt, and far off on Pb. It was far off on TiN too, in a comparison that isn't like for like."], "members": [{"member": "NiAl", "note": "In at least one method the cheapest pair of kinks has a negative energy, which would make the straight step unstable, unless it comes from numerical error or from the kinks' interaction at this close spacing.", "r²SCAN+rVV10": 308.0, "PBEsol": 296.0, "RPBE": 255.0, "LDA": 306.0}, {"member": "RuAl", "note": "In r²SCAN+rVV10, spin lowers a thinner kinked slab by 64 meV for each kink, so that method's values, which are without spin, aren't of its lowest state. The other methods weren't tried with spin. In at least one method the cheapest pair of kinks has a negative energy, which would make the straight step unstable, unless it comes from numerical error or from the kinks' interaction at this close spacing. A distance between neighbours changes by 15% as the (6 5 -2) slab relaxes, so its energy may include a rearrangement that the flat slabs can't make.", "r²SCAN+rVV10": 238.0, "PBEsol": 243.0, "RPBE": 218.0, "LDA": 243.0}], "agreement": {"margin": 15.0, "all methods": {"on_each_member's_sign": {"agree": 2, "disagree": 0}, "on_each_pair's_order": {"agree": 1, "disagree": 0}}, "PBEsol against r²SCAN+rVV10": {"on_each_member's_sign": {"agree": 2, "disagree": 0}, "on_each_pair's_order": {"agree": 1, "disagree": 0}, "mean_difference": -3.5, "mean_absolute_difference_as_percent_of_the_mean_size": 3.1, "mean_absolute_difference_in_changes_between_members_as_percent_of_their_mean_size": 24.3}, "RPBE against r²SCAN+rVV10": {"on_each_member's_sign": {"agree": 2, "disagree": 0}, "on_each_pair's_order": {"agree": 1, "disagree": 0}, "mean_difference": -36.5, "mean_absolute_difference_as_percent_of_the_mean_size": 13.4, "mean_absolute_difference_in_changes_between_members_as_percent_of_their_mean_size": 47.1}, "LDA against r²SCAN+rVV10": {"on_each_member's_sign": {"agree": 2, "disagree": 0}, "on_each_pair's_order": {"agree": 1, "disagree": 0}, "mean_difference": 1.5, "mean_absolute_difference_as_percent_of_the_mean_size": 1.3, "mean_absolute_difference_in_changes_between_members_as_percent_of_their_mean_size": 10.0}}}]}